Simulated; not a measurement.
{"step": "CH2CHCHCH2* + O* → CH2CHCHCH* + OH*", "face": "Rh(100)", "about": "Part of a network of reactions for the thermal atomic layer deposition of Rh on itself. The slab was cut from the crystal at rev-vdW-DF2's lattice (a = 3.811 Å), and is 7.6 Å thick, with its lowest 60% of atoms held. In rev-vdW-DF2 its surface energy is 14% above that of the lowest face that was tried, (111). In rev-vdW-DF2's tests of this slab with Cl, CO and an adatom, a finer k-mesh than the energies' moved an energy of adsorption by up to 0.01 eV (0.6%), a wider cell (where the site was the same) by 0.007 eV (0.4%), and more held layers by 0.02 eV (1.1%), where the percentages are of those energies' mean size.", "method": "Plane-wave PAW DFT in our DFT code. rev-vdW-DF2 made the structures and vibrations, from starts that learned potentials proposed, and r²SCAN+rVV10, optB88-vdW and RPBE are single points on those structures. optB88-vdW is close kin to rev-vdW-DF2, so their agreement shows little, and RPBE has no dispersion, so it binds large fragments too weakly. A star marks what is adsorbed. Each fragment is alone in its cell on a clean face, where a film that grows is crowded and rough. Energies are electronic, with no zero-point energy unless they say so. The slab is Rh80, with its lowest 48 atoms held, in a cell of 1.16 nm² by 22.5 Å, with a dipole correction. Its k-mesh is 2×2 shifted for structures and 3×3 for energies, which are extrapolated from a Gaussian smearing of 0.2 eV. Each energy had a search for lower electronic states. rev-vdW-DF2's also tested for a magnet, and the other methods have spin only where it found one. Wavenumbers are with the slab held still, so by the reduced mass the stretch of a bond to one of its atoms is too low, by up to about half where that atom is much the lighter. Reactants and products are each at their lowest found, and apart, from runs that aren't among those timed here. Atoms count as bonded within 1.22 times the sum of their covalent radii plus 0.1 Å, and hollows of different stacking aren't told apart.", "search": "The learned potential PET-MAD began 18 scans and 40 guesses with the bonds half made, and refined the lowest, which it also tried at 24 other places. Another learned potential climbed from 32 copies of the lowest tops. DFT tried 3 of the lowest paths, and a lower one may exist. Moves between sites and conformers are taken to be faster than the step. One calculator jumped between all these structures, which is the likely cause of any warning on its trajectory's energy.", "known_errors": ["Against 15 barriers of small molecules on Ru, Rh, Ir and NiAl, derived from measurements (three are those of functionals that match molecular beams, one of them RPBE), the mean absolute error was 0.41 eV (46% of the mean size) in rev-vdW-DF2, 0.50 (55%) in r²SCAN+rVV10, 0.35 (39%) in optB88-vdW and 0.16 (18%) in RPBE. On average rev-vdW-DF2 put the 7 from the gas 0.56 eV (77%) too low, the 5 splittings on the surface 0.29 eV (31%) too low and the 3 recombinations 0.28 eV (22%) too high. In rev-vdW-DF2, 29 differences between them of over 0.2 eV (0.87 on average) were 58% off, and 86% had the right sign. So rev-vdW-DF2 missed our pass mark (0.2 eV and 25%, with differences under 50% off and 85% right in sign). RPBE met it. Trends between faces are barely tested. No measured case had a halogen, a precursor or a large ligand, or was on Mo or a silicide.", "A random 162 steps were searched again on PET-MAD alone, about three times as hard and from another seed. In rev-vdW-DF2 its top was over 0.1 eV lower (about 14% of a typical barrier) in 24, and that much higher in 11. Only 10 of the lower ones were converged saddles that lead to the products, and those were at most 0.5 eV lower.", "As a test of the program alone, VASP made r²SCAN+rVV10 single points on the same structures for 1099 steps of smaller fragments without spin. Its barriers differed from our DFT code's by a mean 0.004 eV (0.6% of their mean size), and by at most 0.03."], "outcome": "The top is a saddle that was converged on DFT's forces, with a negative curvature along its mode. DFT relaxations from its two sides gave the structures before and after it. Those could stop at 0.05 eV/Å, so either may be a shelf and no true minimum.", "top_above_the_reactants_eV": {"rev-vdW-DF2": 1.11, "r²SCAN+rVV10": 1.17, "optB88-vdW": 1.22, "RPBE": 1.23, "range": "0.12 eV, 10% of their mean size (0.11 eV without RPBE)"}, "reaction_energy_eV": {"rev-vdW-DF2": -0.02, "r²SCAN+rVV10": -0.04, "optB88-vdW": 0.03, "RPBE": -0.02, "range": "0.07 eV, of values near zero (0.07 eV without RPBE)", "signs": "too near zero to tell"}, "rates": {"about": "By transition-state theory, at kT/h over the highest in free energy of the top and the two sides, with no tunnelling, diffusion or count of equivalent paths. Where two fragments meet, a constant is per site, and is to be multiplied by both coverages. The adsorbate's atoms vibrate harmonically on a rigid slab, with imaginary modes and those under 50 cm⁻¹ raised to that, which understates the entropy of what is loosely bound.", "°C": [200, 300, 400], "forward": {"rev-vdW-DF2_zero_point_change_to_the_top_eV": -0.18, "rev-vdW-DF2_prefactor_over_the_top_at_300_°C_per_s": "7.4e+11", "log10_rate_constant_per_s": {"rev-vdW-DF2": [2.0, 3.7, 4.9], "r²SCAN+rVV10": [1.3, 3.2, 4.5], "optB88-vdW": [0.8, 2.7, 4.1], "RPBE": [0.7, 2.7, 4.1], "range": [1.3, 1.0, 0.8], "range_without_RPBE": [1.2, 1.0, 0.8]}}, "backward": {"rev-vdW-DF2_zero_point_change_to_the_top_eV": -0.18, "rev-vdW-DF2_prefactor_over_the_top_at_300_°C_per_s": "2.4e+12", "log10_rate_constant_per_s": {"rev-vdW-DF2": [2.2, 4.0, 5.2], "r²SCAN+rVV10": [1.3, 3.3, 4.6], "optB88-vdW": [1.5, 3.4, 4.8], "RPBE": [1.0, 3.0, 4.4], "range": [1.2, 1.0, 0.8], "range_without_RPBE": [0.9, 0.7, 0.6]}}}, "in_rev-vdW-DF2": {"apart": {"CH2CHCHCH2*": "C to 1 Rh (×4)", "O*": "O to 4 Rh", "CH2CHCHCH*": "C to 2 Rh; C to 1 Rh (×3)", "OH*": "O to 2 Rh"}, "along_the_path": {"before": {"eV_against_the_top_on_the_structures_mesh": -0.93, "parting_C1–H2_Å": 1.09, "forming_H2–O11_Å": 2.49, "bonded": "C to 1 Rh (×3); C to 2 Rh; O to 2 Rh"}, "top": {"eV_against_the_top_on_the_structures_mesh": 0.0, "parting_C1–H2_Å": 1.44, "forming_H2–O11_Å": 1.17, "bonded": "C to 2 Rh; H to 1 Rh; C to 1 Rh (×3); O to 2 Rh"}, "after": {"eV_against_the_top_on_the_structures_mesh": -0.95, "parting_C1–H2_Å": 2.72, "forming_H2–O11_Å": 0.98, "bonded": "C to 2 Rh (×2); C to 1 Rh (×2); O to 2 Rh"}}, "at_the_top": {"bonds_to_the_slab_Å": {"C1–Rh(s)": [2.05, 2.21], "H3–Rh(s)": [1.86], "C4–Rh(s)": [2.29], "C6–Rh(s)": [2.17], "C8–Rh(s)": [2.1], "O11–Rh(s)": [2.0, 2.0]}, "own_bonds_Å": {"C1–H3": 1.17, "C1–C4": 1.43, "C4–C6": 1.46, "C6–C8": 1.46, "H2–O11": 1.17}, "bader_charge_e": -0.83, "bader_charges_e": {"C1": -0.39, "C4": -0.07, "C6": -0.08, "C8": -0.11, "O11": -0.86}, "work_function_eV": {"clean": 5.37, "with_it": 4.93}, "d_band_centre_of_the_bonded_atoms_when_clean_eV": -1.69, "largest_move_of_a_slab_atom_Å": 0.12, "wavenumbers_cm-1": "1182i 121 145 196 285 328 352 413 433 477 482 521 545 652 717 758 836 890 955 1031 1049 1090 1144 1207 1289 1327 1335 1398 2293 2949 2978 3022 3030", "structure_Å": "C1 0.00 0.00 1.67; H2 0.07 -1.43 1.83; H3 -1.14 0.04 1.90; C4 0.85 1.08 2.07; H5 1.78 0.84 2.60; C6 0.47 2.49 2.09; H7 1.17 3.16 2.60; C8 -0.94 2.89 2.07; H9 -1.11 3.92 2.43; H10 -1.67 2.19 2.50; O11 -0.07 -2.54 1.51; Rh(s) -1.52 0.09 0.07; Rh(s) 1.29 0.04 0.08; Rh(s) 1.24 2.75 0.08; Rh(s) -1.44 2.78 0.03; Rh(s) -1.48 -2.66 0.10; Rh(s) 1.32 -2.68 0.08"}}, "run_times": ["a search for a fragment's poses with the learned potential PET-MAD (90 atoms): 535 s on 16 vCPUs (AMD EPYC).", "a search for a step's saddles with the learned potential PET-MAD (91 atoms): 2,290 s on 16 vCPUs (Intel Xeon).", "rev-vdW-DF2 search for a saddle and its ends in our DFT code, with the learned potential PET-MAD choosing the steps (91 atoms): 1,063 s on 16 vCPUs (AMD EPYC).", "rev-vdW-DF2 relaxation of a slab in our DFT code (80 atoms): 67 s on 16 vCPUs (Intel Xeon).", "rev-vdW-DF2 single point on a slab in our DFT code, with a search for lower electronic states, 3 runs (80 to 91 atoms): 26 to 531 s each on 16 vCPUs (AMD EPYC, Intel Xeon).", "r²SCAN+rVV10 single point on a slab in our DFT code, with a search for lower electronic states, 2 runs (80 to 91 atoms): 223 to 309 s each on 16 vCPUs (AMD EPYC, Intel Xeon).", "optB88-vdW single point on a slab in our DFT code, with a search for lower electronic states, 2 runs (80 to 91 atoms): 84 to 98 s each on 16 vCPUs (Intel Xeon).", "RPBE single point on a slab in our DFT code, with a search for lower electronic states, 2 runs (80 to 91 atoms): 41 to 64 s each on 16 vCPUs (AMD EPYC, Intel Xeon).", "searches for saddles and their ends with a learned potential, and not DFT (91 atoms): 21 s on one shared H100.", "rev-vdW-DF2 force constants of an adsorbate by finite differences in our DFT code, 2 runs (91 atoms): 1,226 to 1,814 s each on 16 vCPUs (Intel Xeon)."]}